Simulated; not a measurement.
{"formula": "ScPTe", "space_group": "Pmmn", "property": "electric field gradients and quadrupole couplings", "method": {"name": "r²SCAN+rVV10", "program": "dft", "known_error": "In our tests on 74 crystals, 83 quadrupole couplings of various elements lay typically 10% from the measured ones, and within 25% four times in five, though small ones can be far off."}, "notes": ["The gradients are for atoms at rest. Vzz is the tensor's principal value of largest size. A coupling is the size of eQVzz/h, for the isotope's tabulated quadrupole moment Q (Stone, IAEA, INDC(NDS)-0833, 2021).", "Spin–orbit coupling is left out, which can move the gradients at and beside Te. In our tests it moved some heavy elements' by next to nothing, and Bi's in Bi₂Se₃ by over half."], "caution": "Some of these results are doubtful; see the notes after them.", "structure": {"origin_choice": 2, "cell": {"a": 3.539, "b": 3.722, "c": 10.261}, "sites": [["Sc", "2a", 0.25, 0.25, 0.2006], ["P", "2b", 0.25, 0.75, 0.0008], ["Te", "2a", 0.25, 0.25, 0.6578]], "relaxed_in": "r²SCAN+rVV10", "starting_structure": "a calculated one from the Alexandria database"}, "values": {"sites": {"Sc": {"Vzz_1e21_V_per_m2": 0.55, "asymmetry": 0.75, "Vzz_axis": "along c", "isotope": "45Sc", "quadrupole_coupling_size_MHz": 2.9, "highest_NQR_line_MHz": 0.585}, "P": {"Vzz_1e21_V_per_m2": -12.6, "asymmetry": 0.14}, "Te": {"Vzz_1e21_V_per_m2": 20.5, "asymmetry": 0.27}}}, "ground_state": {"method": "r²SCAN+rVV10", "program": "dft", "energy_above_hull_meV_per_atom": 78, "magnetic_order": "none"}, "notes_on_the_results": {"notes": ["At Sc, a coarser mesh of k-points changes the gradient by 5%.", "At P and Te, a coarser mesh of k-points may change the gradient by up to a quarter, or by 0.04 × 10²¹ V/m² where it is small.", "The remaining notes are on the crystal's structure and ground state.", "The crystal's relaxation began in space group P2_1/m with 6 atoms in the primitive cell, and ended within 0.03 Å of the higher symmetry of space group Pmmn.", "Started from a learned potential's guess instead, DFT relaxes the crystal into another form, with space group P2_1/m and 22.49 Å³ per atom, which is 13 meV per atom lower, and which the energy above the hull doesn't count."]}, "run_times": {"this_property": ["r²SCAN+rVV10 single point with electric field gradients, 2 runs (6 atoms): 14 s (1,400 k-points) and 23 s (2,816 k-points) on 16 vCPUs (AMD EPYC)."]}}